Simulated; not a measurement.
{"formula": "Gd4BC2Br3", "space_group": "P2_1/m", "property": "plasma frequency and Fermi velocity", "method": {"name": "r²SCAN", "program": "The DFT code and BoltzTraP2 26.3.1", "known_error": "In our tests on 28 metals, its plasma frequencies missed the measured ones by 13% in the median and were mostly too high, most of all in the magnets Fe and FeSn, at 1.7 and 2.6 times the measured."}, "notes": ["BoltzTraP2 interpolated the bands from 360 irreducible k-points. The sums over the Fermi surface are at 300 K, without spin–orbit coupling. The plasma frequency is Drude's, unscreened. All electrons are taken to have one mean free path λ, which isn't calculated. Correlations that make electrons heavier are left out.", "These are the figures of the magnetic order that is given, and can change much with that order.", "The remaining notes are on the crystal's structure and ground state.", "r²SCAN can choose the wrong magnetic order in a metal."], "caution": "The crystal's structure or ground state is in some doubt; see the notes after the results.", "structure": {"cell": {"a": 9.671, "b": 3.69, "c": 12.524, "beta": 106.62}, "sites": [["Gd", "2e", 0.0424, 0.25, 0.1937], ["Gd", "2e", 0.2156, 0.25, 0.733], ["Gd", "2e", 0.7438, 0.25, 0.9802], ["Gd", "2e", 0.8751, 0.25, 0.5404], ["B", "2e", 0.036, 0.25, 0.9796], ["C", "2e", 0.128, 0.25, 0.8947], ["C", "2e", 0.9502, 0.25, 0.3653], ["Br", "2e", 0.3613, 0.25, 0.5561], ["Br", "2e", 0.5342, 0.25, 0.1324], ["Br", "2e", 0.7152, 0.25, 0.7285]], "relaxed_in": "r²SCAN", "starting_structure": "a measured one from the Crystallography Open Database"}, "values": {"plasma_frequency_eV": 1.85, "rms_fermi_velocity_1e5_m_per_s": 3.9, "resistivity_times_mean_free_path_1e-16_ohm_m2": 59.2, "lowest_plasma_frequency_eV": 0.44, "highest_plasma_frequency_eV": 2.52, "resistivity_times_mean_free_path_along_best_axis_1e-16_ohm_m2": 31.1, "resistivity_times_mean_free_path_along_worst_axis_1e-16_ohm_m2": 708, "spin_polarisation_of_current_percent": 63}, "ground_state": {"method": "r²SCAN", "program": "dft", "energy_above_hull_meV_per_atom": 0, "magnetic_order": "ferromagnetic", "kind_of_order_is_decided_in_this_method": false}, "notes_on_the_results": {"notes": ["The plasma frequency is 2.52 eV along b, 1.91 along c and 0.44 normal to the bc plane, with a root mean square of 1.85.", "The resistivity times λ is 31.1 × 10⁻¹⁶ Ω m² along b, 58.7 along c and 708 normal to the bc plane, with a harmonic mean of 59.2.", "The mean plasma frequency is 1.67 eV for the majority spin and 0.79 eV for the minority spin, which add in squares. In these sums the two spins have 0.14 and 0.05 states per eV and atom, with root-mean-square velocities of 4.07 and 3.33 × 10⁵ m/s. With one relaxation time, the current's spin polarisation is 63%, in favour of the majority spin.", "The remaining notes are on the crystal's structure and ground state.", "The magnetic order is undecided, since the lowest states are too close to rank with confidence."]}, "run_times": {"this_property": ["r²SCAN single point with band energies, 8 runs (20 atoms, 216 k-points, spin-polarised): from 66 s (bands at 52 k-points) to 2.7 min (bands at 160 k-points) on 16 vCPUs, summing to 14 min.", "BoltzTraP2, band interpolation and Boltzmann transport, 3 runs (20 atoms, 7 bands): from 2 s (52 irreducible k-points) to 3 s (360 irreducible k-points) on 4 vCPUs (AMD EPYC), summing to 7 s.", "Together these used 3.8 vCPU-hours."]}}